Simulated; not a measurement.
{"formula": "RbNa6Hg4", "space_group": "P-6m2", "property": "relaxed structure and formation energy", "method": {"name": "r²SCAN", "program": "our DFT code", "known_error": "On alloys and other crystals with few anions or none in our tests, it missed measured formation enthalpies by 0.05 eV per atom and volumes by 1.5% on average. Its competing phases and elements may have used any of our builds. Put on one zero, their energies agreed within 0.13 meV per atom in nine of ten, but about one magnetic run in fifty ended in another state."}, "notes": ["A learned potential took the relaxation's first steps, and DFT finished it. No distortion of lower symmetry was looked for, except any that an order of spins or orbitals brings, so the crystal may be unstable against one.", "The values with spin–orbit coupling rest on a further run, with no atom moved. All the others leave it out. In our tests on six compounds, our DFT code and VASP differed by 0.01 eV per atom on average in the coupling's effect on the formation energy.", "The hull is built from a list of measured and predicted phases of these elements, in the same method. Most of those were relaxed by a learned potential and then loosely by DFT, which in a few left the potential's cell as it was.", "The states at the Fermi level are averaged over about 0.1 eV.", "A label such as Na1 counts that element's sites, in the structure's order.", "The formation energy is relative to bcc Rb, bcc Na and solid Hg.", "Our list of phases has no other structure of this formula, so none was compared."], "values": {"formation_energy_eV_per_atom": -0.19, "energy_above_hull_meV_per_atom": 19, "cohesive_energy_eV_per_atom": 1.01, "band_gap_eV": 0.0, "states_at_fermi_level_per_eV_per_atom": 0.44, "unenhanced_sommerfeld_coefficient_mJ_per_K2_per_mol_of_atoms": 1.03, "density_g_per_cm3": 4.98, "volume_Å3_per_atom": 31.12, "magnetic_order": "none", "formation_energy_with_spin_orbit_eV_per_atom": -0.22, "band_gap_with_spin_orbit_eV": 0.0, "states_at_fermi_level_with_spin_orbit_per_eV_per_atom": 0.4, "dimensions_of_bonding": 3, "is_polar": false, "nearest_neighbours_Å": {"Na–Hg": 3.05, "Hg–Hg": 3.17, "Rb–Na": 3.99}, "neighbours": {"Rb": "12 Na (6 at 3.99 and 6 at 4.46 Å) and 6 Hg at 4.14 Å", "Na1": "5 Hg (1 at 3.05 and 4 at 3.19 Å), 6 Na (2 at 3.59 and 4 at 3.68 Å) and 2 Rb at 4.46 Å", "Na2": "4 Hg (2 at 3.19 and 2 at 3.23 Å), 6 Na (2 at 3.51 and 4 at 3.68 Å) and 2 Rb at 3.99 Å", "Hg1": "9 Na (3 at 3.05 and 6 at 3.23 Å)", "Hg2": "2 Hg at 3.17 Å, 6 Na at 3.19 Å and 2 Rb at 4.14 Å"}, "lowest_mixture_of_other_formulas": [{"formula": "Na3Hg2", "space_group": "P4_2/mnm", "share_of_atoms": 0.909, "formation_energy_eV_per_atom": -0.23, "structure_is_from": "the Materials Project"}, {"formula": "Rb", "share_of_atoms": 0.091}], "energy_above_that_mixture_meV_per_atom": 19}, "structure": {"cell": {"a": 8.866, "c": 5.029}, "sites": [["Rb", "1a", 0, 0, 0], ["Na", "3j", 0.5318, 0.4682, 0], ["Na", "3k", 0.2014, 0.7986, 0.5], ["Hg", "1c", "1/3", "2/3", 0], ["Hg", "3k", 0.7859, 0.2141, 0.5]], "relaxed_in": "r²SCAN", "before_relaxation": {"source": "a calculated one from the Alexandria database", "space_group": "P-6m2", "cell": {"a": 9.153, "c": 4.895}, "sites": [["Rb", "1a", 0, 0, 0], ["Na", "3j", 0.5304, 0.4696, 0], ["Na", "3k", 0.2023, 0.7977, 0.5], ["Hg", "1c", "1/3", "2/3", 0], ["Hg", "3k", 0.7916, 0.2084, 0.5]]}}, "notes_on_the_results": {"notes": ["The relaxed crystal is itself among the listed phases, one from Alexandria.", "No lower state came from starting with parallel or opposed spins."]}, "run_times": {"relaxation_and_ground_state": ["The learned potential PET-MAD, first guess at the structure, which DFT may not use (11 atoms): 15 s on 4 vCPUs (AMD EPYC).", "Our DFT code, r²SCAN single point, 8 runs (11 atoms): from 18 s (128 k-points, light settings) to 71 s (112 k-points, spin-polarised, light settings) on 4 vCPUs (Intel Xeon), summing to 6.2 min.", "Our DFT code, r²SCAN single point, 4 runs (22 atoms, spin-polarised, light settings): from 10 s (4×4×4 k-mesh) to 29 s (56 k-points) on 16 vCPUs (Intel Xeon), summing to 93 s.", "Our DFT code, r²SCAN relaxation, 2 runs (11 atoms): 18 s (200 k-points, 4 steps) and 19 s (360 k-points, 5 steps) on 16 vCPUs (Intel Xeon).", "Our DFT code, r²SCAN single point with band energies (11 atoms, 200 k-points, bands at 88 k-points): 12 s on 16 vCPUs (Intel Xeon).", "Our DFT code, r²SCAN single point with density of states (11 atoms, 96 k-points, 768-point k-mesh for the density of states): 17 s on 16 vCPUs (Intel Xeon).", "Our DFT code, r²SCAN+SOC single point with density of states (11 atoms, 96 k-points, 768-point k-mesh for the density of states): 50 s on 16 vCPUs (Intel Xeon).", "Together these used 81 vCPU-minutes."]}}